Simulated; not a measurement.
{"formula": "Zr9Pd11", "space_group": "I4/m", "property": "relaxed structure and formation energy", "method": {"name": "r²SCAN", "program": "dft", "known_error": "On alloys and other crystals with few anions or none in our tests, it missed measured formation enthalpies by 0.05 eV per atom and volumes by 1.5% on average. Its competing phases and elements may have used any of our builds. Put on one zero, their energies agreed within 0.13 meV per atom in nine of ten, but about one magnetic run in fifty ended in another state."}, "notes": ["A learned potential took the relaxation's first steps, and DFT finished it. No distortion of lower symmetry was looked for, except any that an order of spins or orbitals brings, so the crystal may be unstable against one.", "The hull is built from a list of measured and predicted phases of these elements, in the same method. Most of those were relaxed by a learned potential and then loosely by DFT, which in a few left the potential's cell as it was.", "In our tests the cohesive energies of 22 transition metals missed by 0.4 eV per atom on average, and a compound carries its elements' errors in proportion.", "The states at the Fermi level are averaged over about 0.1 eV.", "A label such as Zr1 counts that element's sites, in the structure's order.", "The formation energy is relative to ω-Zr (lower in r²SCAN than its usual form) and fcc Pd (ferromagnetic in r²SCAN, unlike the real metal; the moments lower that metal by about 10 meV per Pd atom).", "Our list of phases has no other structure of this formula, so none was compared.", "The relaxed crystal is itself among the listed phases, one from the Materials Project."], "structure": {"cell": {"a": 10.397, "c": 6.811}, "sites": [["Zr", "2a", 0, 0, 0], ["Zr", "8h", 0.0939, 0.3082, 0], ["Zr", "8h", 0.2452, 0.5835, 0], ["Pd", "2b", 0, 0, 0.5], ["Pd", "4d", 0, 0.5, 0.25], ["Pd", "16i", 0.1146, 0.7741, 0.2102]], "relaxed_in": "r²SCAN", "before_relaxation": {"source": "a calculated one from the Materials Project", "space_group": "I4/m", "cell": {"a": 10.399, "c": 6.814}, "sites": [["Zr", "2a", 0, 0, 0], ["Zr", "8h", 0.0939, 0.3079, 0], ["Zr", "8h", 0.2443, 0.584, 0], ["Pd", "2b", 0, 0, 0.5], ["Pd", "4d", 0, 0.5, 0.25], ["Pd", "16i", 0.1144, 0.7745, 0.2109]]}}, "values": {"formation_energy_eV_per_atom": -0.66, "energy_above_hull_meV_per_atom": 59, "cohesive_energy_eV_per_atom": 5.48, "band_gap_eV": 0.0, "states_at_fermi_level_per_eV_per_atom": 0.7, "unenhanced_sommerfeld_coefficient_mJ_per_K2_per_mol_of_atoms": 1.65, "density_g_per_cm3": 8.98, "volume_Å3_per_atom": 18.41, "magnetic_order": "none", "dimensions_of_bonding": 3, "is_polar": false, "nearest_neighbours_Å": {"Zr–Pd": 2.73}, "neighbours": {"Zr1": "10 Pd (8 at 3.00 and 2 at 3.41 Å) and 4 Zr at 3.35 Å", "Zr2": "8 Pd at 2.73 to 2.84 Å and 5 Zr at 3.27 to 3.45 Å", "Zr3": "9 Pd at 2.79 to 3.19 Å and 4 Zr (1 at 3.27, 1 at 3.42 and 2 at 3.45 Å)", "Pd1": "6 Zr (4 at 2.79 and 2 at 3.41 Å) and 8 Pd at 3.29 Å", "Pd2": "8 Zr (4 at 2.80 and 4 at 3.19 Å) and 6 Pd (4 at 3.10 and 2 at 3.41 Å)", "Pd3": "7 Zr at 2.73 to 3.00 Å and 4 Pd at 2.86 to 3.29 Å"}, "lowest_mixture_of_other_formulas": [{"formula": "Zr7Pd10", "space_group": "Cmce", "share_of_atoms": 0.567, "formation_energy_eV_per_atom": -0.75, "structure_is_by_analogy": true}, {"formula": "ZrPd", "space_group": "Cmcm", "share_of_atoms": 0.433, "formation_energy_eV_per_atom": -0.68, "structure_is_from": "the Materials Project"}], "energy_above_that_mixture_meV_per_atom": 59}, "notes_on_the_results": {"notes": ["No lower state came from starting with parallel spins. The first, coarse run had moments, which died in the relaxation."]}, "run_times": {"relaxation_and_ground_state": ["The learned potential PET-MAD, first guess at the structure, which DFT may not use (20 atoms): 16 s on 4 vCPUs (Intel Xeon).", "r²SCAN single point, 2 runs (20 atoms): 14 s (96 k-points, light settings) and 26 s (32 k-points, spin-polarised) on 4 vCPUs (AMD EPYC).", "r²SCAN single point, 3 runs (20 atoms): from 19 s (256 k-points) to 27 s (96 k-points, spin-polarised, light settings) on 16 vCPUs (Intel Xeon), summing to 72 s.", "r²SCAN relaxation, 2 runs (20 atoms, 108 k-points, spin-polarised, 4 steps): 16 to 47 s each on 16 vCPUs.", "r²SCAN single point with band energies (20 atoms, 160 k-points, bands at 107 k-points): 37 s on 16 vCPUs (Intel Xeon).", "Together these used 50 vCPU-minutes."]}}